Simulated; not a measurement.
{"formula": "In6PoO12", "space_group": "R-3", "property": "spin–orbit splittings at the band edges", "method": {"name": "r²SCAN with spin–orbit coupling", "program": "dft", "known_error": "In our tests on 11 semiconductors with no atom heavier than tellurium, r²SCAN's split-off energies were typically 5% under the measured ones (in Carrier and Wei, arXiv:cond-mat/0403409), while its gaps are usually too narrow, and its spin splittings have had only one test against measurement (Sakano et al., arXiv:1205.3005)."}, "notes": ["The bands, and so the gap, were made self-consistent with spin–orbit coupling, with no atom moved.", "The crystal has an inversion, which with time reversal keeps every level twofold, so no band's spins are split.", "Coordinates of k are in the reciprocal axes of the conventional cell.", "The remaining notes are on the crystal's structure and ground state.", "Nearly all the compounds of Po from which the hull is built are copies of like elements' compounds, so a missing competing phase is likelier than usual.", "The gap of an oxide of Zn, Cd, In or tetravalent Sn in r²SCAN is often half the real one."], "values": {"r²SCAN_gap_without_the_coupling_eV": 1.11, "r²SCAN_gap_with_the_coupling_eV": 1.14, "valence_top_at": "near k = (0.69, −0.25, 0.03)", "conduction_bottom_at": "Γ", "valence_spin_splitting_meV": 0, "valence_spin_splitting_coefficient_α_eV_Å": 0, "conduction_spin_splitting_meV": 0, "conduction_spin_splitting_coefficient_α_eV_Å": 0}, "structure": {"cell": {"a": 9.601, "c": 9.057}, "sites": [["In", "18f", 0.0317, 0.2476, 0.6418], ["Po", "3a", 0, 0, 0], ["O", "18f", 0.0205, 0.2177, 0.3941], ["O", "18f", 0.0218, 0.1905, 0.8804]], "relaxed_in": "r²SCAN", "starting_structure": "a guess, made by putting other elements into another crystal's structure, with its cell estimated from like compounds, by learned potentials and a fit to DFT's volumes"}, "ground_state": {"method": "r²SCAN", "program": "dft", "energy_above_hull_meV_per_atom": 30, "magnetic_order": "none"}, "notes_on_the_results": {"notes": ["Without the coupling, neither edge is a threefold level that lies clear of the other bands, so no split-off energy is given."]}, "run_times": {"this_property": ["r²SCAN+SOC single point with band energies (19 atoms, 54 k-points, with a search for the band edges over many further k-points): 8.4 min on 16 vCPUs (Intel Xeon)."]}}